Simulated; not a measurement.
{"formula": "ScBi", "space_group": "Fm-3m", "property": "electron–phonon coupling and superconductivity", "method": {"name": "Harmonic phonons and their coupling to the electrons by linear response in r²SCAN, without spin–orbit coupling, and then the isotropic Eliashberg equations, with an assumed μ* of 0.13, the conventional value (arXiv:cond-mat/9604124), which we take at the phonons' root mean square energy", "program": "dft", "known_error": "In our tests on 39 superconductors it gave 0.3 to 5.5 times the measured transition temperature, and typically 1.3 times, on 20 its λ was typically 1.5 times the value inferred from experiment, and a few metals that hardly superconduct, or don't, got transitions of up to 12 K."}, "notes": ["The mesh of phonons stands for a supercell 13 Å wide. The electrons' smearing of 0.4 eV, with which the phonons were calculated, can hide a weak charge-density wave. For the sums over the Fermi surface, the phonons and their coupling were interpolated onto a much denser mesh.", "Spin–orbit coupling is left out, which may matter with Bi.", "A transition temperature of zero means that none was found down to 0.1 K.", "The remaining notes are on the crystal's structure and ground state.", "A real form can lie above another if it is made at high pressure or temperature. DFT can also misrank two forms, as r²SCAN puts rutile above anatase, and hcp Co above bcc."], "caution": "Some of these results are doubtful; see the notes after them.", "values": {"electron_phonon_coupling_lambda": 0.1, "lambda_by_the_element_that_moves": {"Sc": 0.06, "Bi": 0.04}, "three_lowest_branches_share_of_lambda_percent": 35, "most_strongly_coupled_share_of_the_zone_that_gives_half_of_lambda_percent": 8, "superconducting_temperature_K": 0.0, "superconducting_temperature_at_other_mu_star_K": {"0.10": 0, "0.16": 0}, "superconducting_temperature_anisotropic_K": 0.0, "sommerfeld_coefficient_with_phonon_enhancement_mJ_per_K2_per_mol_of_formula_units": 0.78, "states_of_both_spins_at_fermi_level_per_eV_per_atom": 0.15, "plasma_energy_eV": 2.5, "root_mean_square_fermi_speed_1e6_m_per_s": 0.65, "coupling_weighted_logarithmic_mean_phonon_energy_meV": 15, "coupling_weighted_root_mean_square_phonon_energy_meV": 19, "lambda_times_mean_square_phonon_energy_meV2": 35, "phonon_energy_below_which_half_of_lambda_lies_meV": 22, "highest_phonon_energy_meV": 28}, "structure": {"cell": {"a": 5.983}, "sites": [["Sc", "4a", 0, 0, 0], ["Bi", "4b", 0.5, 0.5, 0.5]], "relaxed_in": "r²SCAN+rVV10", "starting_structure": "a calculated one from the Materials Project"}, "ground_state": {"method": "r²SCAN+rVV10", "program": "dft", "energy_above_hull_meV_per_atom": 6, "magnetic_order": "none"}, "notes_on_the_results": {"notes": ["The values aren't for the structure given, but for the one to which it relaxes again in r²SCAN without dispersion forces, where its volume is 1.4% larger.", "With an eighth of the points on the mesh for the Fermi surface, λ comes out 10% lower. That is usually mostly the coarser mesh's own error, and no error bar. The full mesh's density of states is within 3% of the converged one. The phonons' own mesh wasn't refined. The phonons were calculated directly at none of the wavevectors that would double the primitive cell, so an instability there could be missed.", "The remaining notes are on the crystal's structure and ground state.", "The crystal lies 6 meV per atom above another structure of this formula, one from our own calculations in space group P6_3/mmc.", "Spin–orbit coupling takes the ground state's density of states at the Fermi level from 0.16 to 0.19 per eV per atom."]}, "run_times": {"this_property": ["r²SCAN single point (2 atoms, 6×6×6 k-mesh): 4 s on 4 vCPUs (AMD EPYC).", "r²SCAN relaxation, 2 runs (2 atoms): 8 s (12×12×12 k-mesh, 4 steps) and 9 s (16×16×16 k-mesh, 2 steps) on 4 vCPUs (AMD EPYC).", "r²SCAN DFPT electron–phonon coupling with its ground state, Boltzmann resistivity and Eliashberg equations (2 atoms, 9×9×9 k-mesh, 3×3×3 q-mesh, 24×24×24 fine k- and q-mesh): 3.2 min on 16 vCPUs (AMD EPYC).", "Together these used 53 vCPU-minutes."]}}